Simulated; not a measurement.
{"formula": "CsAlSe2", "space_group": "C2/c", "property": "band gap", "method": {"name": "HSE06, without phonons or spin–orbit coupling, but for the values that name the coupling", "program": "dft", "known_error": "In our tests on 150 semiconductors to which it gave 1 to 4 eV, HSE06 missed the measured gap by 0.3 eV on average, and was up to about 1 eV too narrow in ionic ones."}, "notes": ["HSE06's band edges were sought on its k-mesh, at points where the ground state's bands lie at or near their edges, and where its own levels pointed to a narrower gap. So a place that symmetry doesn't fix is usually taken from those bands, and is only rough.", "Coordinates of k are in the reciprocal axes of the conventional cell."], "structure": {"cell": {"a": 7.638, "b": 12.567, "c": 6.033, "beta": 113.18}, "sites": [["Cs", "4e", 0, 0.1429, 0.25], ["Al", "4e", 0, 0.5025, 0.25], ["Se", "8f", 0.1865, 0.3954, 0.0971]], "relaxed_in": "r²SCAN+rVV10", "starting_structure": "a calculated one, made by putting other elements into a structure from the Materials Project or the Crystallography Open Database and relaxing it with the learned potential PET-OMat"}, "values": {"band_gap_eV": 3.88, "gap_type": "indirect, but nearly direct", "valence_top_at": "near k = (0, 0.5, 0)", "conduction_bottom_at": "Γ", "least_direct_gap_eV": 3.91, "least_direct_gap_at": "Γ", "band_gap_with_spin_orbit_eV": 3.88}, "ground_state": {"method": "r²SCAN+rVV10", "program": "dft", "energy_above_hull_meV_per_atom": 0, "band_gap_eV": 3.43, "magnetic_order": "none"}, "notes_on_the_results": {"notes": ["At their nearest, the two edges' k-points lie 0.25 Å⁻¹ apart.", "Spin–orbit coupling doesn't change the gap in r²SCAN on this structure, and so is taken not to change HSE06's."]}, "run_times": {"this_property": ["HSE06 single point with band energies (8 atoms, 3×3×3 k-mesh, bands at 8 k-points): 20 s on 16 vCPUs (Intel Xeon).", "r²SCAN single point, 2 runs (8 atoms): 7 s (36 k-points) and 17 s (150 k-points) on 4 vCPUs (Intel Xeon 6975P-C).", "r²SCAN single point with band energies, 2 runs (8 atoms, 36 k-points): 12 s (bands at 20 k-points) and 13 s (bands at 98 k-points) on 4 vCPUs (Intel Xeon).", "r²SCAN+SOC single point with band energies (8 atoms, 36 k-points, with a search for the band edges over many further k-points): 16 s on 16 vCPUs (Intel Xeon).", "Together these used 13 vCPU-minutes.", "Of these, the runs added for a study of the band edges with spin–orbit coupling (methods run: r²SCAN, r²SCAN+SOC) used 7.5 vCPU-minutes.", "A calculation may also rest on runs that weren't added for it."]}}